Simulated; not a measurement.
{"formula": "BeAlSiO4(OH)", "space_group": "P2_1/c", "property": "the electronic and static permittivities, Born charges and optical vibrations at Γ", "method": {"name": "the dielectric response, starting from the crystal as relaxed in PBEsol", "program": "our DFT code", "run_in": "PBEsol", "as_run": ["Our DFT code calculated the response to a field and the vibrations at Γ by perturbation theory in PBEsol, for the relaxed crystal."], "by_quantity": ["birefringence: PBEsol, of the electrons alone, at long wavelengths; in size", "refractive index: PBEsol, of the electrons alone, at long wavelengths"], "in_general": "Perturbation theory gives the electronic permittivity and, except in most magnets, the Born charges. Where it can't take the ground state's functional, another stands in. Harmonic vibrations give the ions' part. Against measurements, r²SCAN's electronic permittivity was typically 5% off (HSE06's 2%), at worst 31% high or 66% low, and the top frequency 3%. Across 120 crystals, r²SCAN's static permittivity was typically 4% off below 20, and 21% above. Our DFT code gives the electrons' response and force constants. A repeat uses VASP. Our own scripts take slopes where runs give only forces or Berry phases, impose symmetry and sum rules, find the modes, and apply Gonze and Lee's formulas."}, "notes": ["Our DFT code calculated the response to a field and the vibrations at Γ by perturbation theory in PBEsol, for the relaxed crystal."], "values": {"electronic_permittivity": 2.92, "static_permittivity": 6.9, "refractive_index": 1.708, "birefringence": 0.021, "lowest_optical_vibration_at_Γ_in_cm⁻¹": 87, "highest_vibration_at_Γ_without_the_longitudinal_shift_in_cm⁻¹": 3577, "highest_vibration_at_Γ_with_the_longitudinal_shift_in_cm⁻¹": 3577}, "structure": {"cell": {"a": 4.634, "b": 14.348, "c": 4.79, "beta": 100.24}, "sites": [["Be", "4e", 0.0436, 0.199, 0.3275], ["Al", "4e", 0.4583, 0.5553, 0.2482], ["H", "4e", 0.5174, 0.2044, 0.4801], ["Si", "4e", 0.0368, 0.6001, 0.6763], ["O", "4e", 0.0293, 0.7004, 0.844], ["O", "4e", 0.1515, 0.623, 0.3773], ["O", "4e", 0.2634, 0.5318, 0.8816], ["O", "4e", 0.2901, 0.0532, 0.8989], ["O", "4e", 0.3795, 0.1685, 0.3425]], "relaxed_in": "PBEsol", "starting_structure": "a measured one from the Crystallography Open Database"}, "notes_on_the_results": {"notes": ["Electronic permittivity ε∞, with the ions held: 2.90 along b, and from 2.89 to 2.96 in the plane of a and c, with a mean of 2.92. Well below the gap and above the vibrations, the mean gives a refractive index of 1.708, and the birefringence is 0.021.", "Born charges in e, as means over directions, with their range over an element's sites: Be +1.88, Al +3.04, H +0.52, Si +3.20, O −1.83 to −1.43.", "Static permittivity, with the ions free and the cell held: 6.82 along b, and from 6.24 to 7.50 in the plane of a and c, with a mean of 6.85. Of the 3.94 that the ions add to the mean, 0.60 comes from the vibration at 382 cm⁻¹ (kinetic energy 56% O and 33% Al). The polar vibrations' mean frequency, weighted by what each adds and taken over inverse squares, is 491 cm⁻¹. That leaves out those under 297 cm⁻¹, which together add only 0.06.", "Optical vibrations at Γ, without the longitudinal shift, run from 87 to 3577 cm⁻¹, and number 105. The lowest one's kinetic energy is 55% O, 22% Al and 20% Si, and the highest one's 94% H. With the field that a long polar wave brings, the highest frequency in any direction is 3577 cm⁻¹."]}, "run_times": {"this_calculation": ["Our DFT code, PBEsol DFPT Γ-point phonons, permittivity and Born charges with their ground state (36 atoms, 30 k-points, further k-points of its own for the field's response): 62 s on 16 vCPUs (AMD EPYC)."]}}